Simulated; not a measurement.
{"formula": "Ag5SbS4", "space_group": "Cmc2_1", "property": "the band gap in LAK, TASK, mTASK or HLE17, semilocal stand-ins for a hybrid", "method": {"name": "a meta-GGA made for gaps, starting from the crystal as relaxed in r²SCAN", "program": "VASP 6.6.1", "settings": {"functional": "mTASK"}, "run_in": "mTASK", "in_general": "Each meta-GGA is self-consistent on the ground state's structure and magnetic order, without spin–orbit coupling. Against measured gaps, our mean signed errors for s–p semiconductors and for insulators over 4.5 eV were: TASK +0.1 and −0.5 eV, mTASK +0.4 and +0.5, LAK −0.2 and −2.4, HLE17 −0.3 and −1.7, and r²SCAN −0.6 and −2.5. All were low for oxides with empty d shells, and TASK averaged −0.7 in oxides and fluorides. VASP gives the levels, and our own scripts find the band edges. Any check in GPAW calls Libxc through a wrapper of our own for LAK and HLE17, and makes some of its PAW files afresh."}, "structure": {"cell": {"a": 7.79, "b": 12.387, "c": 8.811}, "sites": [["Ag", "4a", 0, 0.1426, 0], ["Ag", "8b", 0.1927, 0.0592, 0.3485], ["Ag", "8b", 0.1845, 0.3776, 0.161], ["Sb", "4a", 0, 0.3267, 0.5645], ["S", "4a", 0, 0.0254, 0.6522], ["S", "4a", 0, 0.4843, 0.9713], ["S", "8b", 0.2318, 0.2659, 0.3974]], "relaxed_in": "r²SCAN", "starting_structure": "a measured one from the Crystallography Open Database"}, "values": {"band_gap_in_mTASK_in_eV": 1.58, "excess_of_the_least_direct_gap_over_the_band_gap_in_mTASK_in_eV": 0.01}, "notes_on_the_results": {"notes": ["Band gap in mTASK, by VASP, on the structure that r²SCAN gave: 1.58 eV, indirect, from a point near k = (0, 0.22, 0) to Γ. At their nearest, the two edges' k-points lie 0.11 Å⁻¹ apart. The least direct gap is 1.59 eV, at Γ. Here k is in the reciprocal axes of the conventional cell.", "Band gap in r²SCAN itself, by our DFT code in the ground state: 1.01 eV, direct, at Γ."]}, "run_times": {"this_calculation": ["VASP, mTASK ground state and band-edge search (20 atoms, 36 k-points): 21 min on 16 vCPUs (AMD EPYC)."]}}